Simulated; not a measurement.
{"subject": "a clean grain boundary", "material": "Nb (bcc)", "boundary": "Σ13 (320)[001] symmetric tilt boundary", "method": "Plane-wave PAW DFT in our DFT code, at 0 K, without vibrations or spin–orbit coupling. The cell is a periodic bicrystal of 56 atoms, with two equivalent boundaries about 13 Å apart. r²SCAN relaxed its atoms (to 0.01 eV/Å, from a shaken start in place of the program's test for saddles) and its third vector, with the other two held at r²SCAN's bulk lattice. The boundary's energy is the bicrystal's excess over the perfect crystal, on the same k-points in the plane. The work of separation is the energy to part one boundary into two faces in the same repeat, so it has no plastic work and no larger reconstruction. The faces are as the cut leaves them, and may keep part of the boundary. r²SCAN relaxed the faces on a coarser mesh, and their energy is on the bicrystal's. The values in PBEsol and RPBE are single points on r²SCAN's structures, scaled evenly to each method's own bulk volume. The bicrystal's mesh has 84 k-points, a Gaussian smearing of 0.15 eV is extrapolated to none, and the smooth cutoff's middle is 450 eV in r²SCAN, 450 eV in PBEsol and 450 eV in RPBE. The search for lower electronic states was on for these energies.", "search": "Potentials only proposed the structures. 1,203 trials, many with annealing, varied the grains' slide and the boundary's number of atoms, in repeats of up to 2 coincidence cells. Most ran on the learned potential NEP89, and the learned potential PET-MAD ranked the best. The first two searches, which were independent, ended on the same energy. r²SCAN relaxed 4 candidates, and this is the lowest that ended soundly, or the simplest within 0.003 J/m² plus 0.7% of it. The cut is the weakest that the potential found among 37 flat and wavy ones.", "lab_check": "This sort missed its lab check, of clean boundaries in metals. The median of three of our higher-energy boundaries stood for a polycrystal. The energies were measured hot, and ours are at 0 K. Works of separation are unchecked.", "our_tests": "These are of samples from all our crystals. Of 62 boundaries searched again, about three times as long and from other seeds, 4 fell by 3 to 5% in energy and no other by over 1%. In 30, grains 1.7 times as thick changed the energy by 1.3% on average (at most 6.5%), and the excess volume by 0.03 Å (10% of its mean). Relaxing 13 again, with no symmetry and the program's own tolerances and test for saddles, left 12 within 0.5%, while one grain of the other transformed. On six, VASP's r²SCAN was within 3% of our DFT code's in the work of separation, and in the energy within 4%, or 0.003 J/m² for a twin of 0.02.", "geometry": {"relation": "The upper grain is the lower one turned by 180° about the boundary's normal.", "disorientation_deg": 22.6, "lower_grain's_directions": {"x": "[001]", "y": "[2-30]"}, "r²SCAN_lattice_constants_A": [3.303, 3.303, 3.303], "in_series": ["symmetric tilt about [001], at 67.4° (the tilt angle, which is 0° on (100))"]}, "boundary_energy_J_m2": {"r²SCAN": 0.923, "PBEsol": 0.999, "RPBE": 0.904}, "work_of_separation_J_m2": {"r²SCAN": 3.75, "PBEsol": 3.94, "RPBE": 3.21}, "agreement": "The methods agree on the sign of the boundary's energy, and span 10% of r²SCAN's value. The methods agree on the sign of the work of separation, and span 19% of r²SCAN's value.", "r²SCAN_plain_faces": {"about": "r²SCAN relaxed the perfect crystal's slab, 14 Å thick or more and in its smallest repeat, at the flat cut on this plane that the potential found weakest. Where the grains' planes differ, it's the mean of their two slabs. The work to those faces is the work of that cleaving less the boundary's energy.", "work_of_cleaving_the_perfect_crystal_J_m2": 4.68, "work_of_separation_to_those_faces_J_m2": 3.76}, "r²SCAN_form": {"about": "A bond joins atoms within 3.99 Å. An atom is disturbed if its nearest shells, of twelve or more atoms, lie, as a root mean square, over a tenth of the shortest bond from their places in either grain. A hole's radius is the distance from its middle to the nearest nucleus. Counts are for one boundary.", "excess_volume_A3_per_A2": 0.16, "repeat_in_coincidence_cells": 1, "repeat's_area_A2": 39.3, "the_boundary's_plane_is": "no mirror or glide plane", "disturbed_atoms_per_nm2": 30.5, "net_bonds_missing_per_nm2": 2.5, "bonds_cut_in_separation_per_nm2": 50.8, "shortest_distances_A": {"bicrystal": {"Nb–Nb": 2.55}, "bulk": {"Nb–Nb": 2.86}}, "roomiest_hole's_radius_A": {"bicrystal": 2.08, "bulk": 1.85}}, "r²SCAN_sites": {"about": "The 12 most disturbed of the boundary's unlike sites, and then the bulk's.", "columns": ["element", "height_over_the_boundary_A", "in_each_repeat", "bonds", "shortest_bond_A", "mean_bond_A", "voronoi_volume_A3", "bader_charge_e"], "rows": [["Nb", 0.14, 1, 14, 2.57, 3.12, 18.2, -0.12], ["Nb", -0.99, 1, 13, 2.55, 3.03, 17.8, -0.11], ["Nb", 0.22, 1, 15, 2.82, 3.18, 19.7, 0.08], ["Nb", 1.19, 1, 13, 2.55, 3.01, 17.6, -0.09], ["Nb", -1.25, 1, 15, 2.76, 3.18, 19.8, 0.09], ["Nb", -2.07, 1, 13, 2.58, 3.02, 17.7, -0.09], ["Nb", 1.5, 1, 15, 2.77, 3.18, 19.7, 0.09], ["Nb", -1.06, 1, 14, 2.76, 3.06, 18.1, -0.01], ["Nb", 2.35, 1, 13, 2.57, 3.01, 17.6, -0.08], ["Nb", 1.28, 1, 14, 2.77, 3.06, 18.1, -0.01], ["Nb", -2.34, 1, 14, 2.78, 3.1, 19.2, 0.08], ["Nb", -3.14, 1, 13, 2.61, 3.02, 17.8, -0.06], ["Nb", "bulk", null, 14, 2.86, 3.05, 18.0, 0.0]]}, "r²SCAN_other_forms": [{"repeat_in_coincidence_cells": 1, "boundary_energy_J_m2": 0.974, "excess_volume_A3_per_A2": 0.18}], "r²SCAN_structure": {"about": "The relaxed bicrystal, in Cartesian Å. One boundary lies at z = 12.99, and the other at about 0.", "cell": [[3.303, 0.0, 0.0], [0.0, 11.911, 0.0], [0.0, 0.0, 25.972]], "atoms": ["Nb 0.82 2.19 0.14", "Nb 2.41 4.56 0.22", "Nb 0.21 6.97 1.19", "Nb 1.73 9.34 1.28", "Nb 0.10 11.57 1.50", "Nb 2.11 1.96 2.35", "Nb 0.51 4.25 2.65", "Nb 1.99 6.60 3.33", "Nb 0.21 8.97 3.64", "Nb 1.85 11.17 4.01", "Nb 0.32 1.50 4.55", "Nb 2.04 3.80 4.98", "Nb 0.36 6.16 5.51", "Nb 1.96 8.50 5.97", "Nb 0.26 10.74 6.40", "Nb 1.90 1.07 6.84", "Nb 0.29 3.33 7.26", "Nb 2.01 5.69 7.70", "Nb 0.40 8.03 8.28", "Nb 1.99 10.31 8.71", "Nb 0.20 0.65 9.23", "Nb 1.84 2.87 9.59", "Nb 0.32 5.24 9.85", "Nb 2.21 7.60 10.65", "Nb 0.48 9.88 10.91", "Nb 1.75 0.30 11.74", "Nb 0.06 2.53 11.92", "Nb 1.77 4.91 11.99", "Nb 2.48 9.72 13.13", "Nb 0.89 7.35 13.21", "Nb 3.09 4.94 14.17", "Nb 1.57 2.57 14.27", "Nb 3.20 0.34 14.48", "Nb 1.19 9.95 15.34", "Nb 2.79 7.67 15.63", "Nb 1.31 5.31 16.32", "Nb 3.10 2.94 16.62", "Nb 1.45 0.74 17.00", "Nb 2.98 10.41 17.54", "Nb 1.27 8.11 17.96", "Nb 2.94 5.75 18.49", "Nb 1.35 3.41 18.95", "Nb 3.05 1.17 19.39", "Nb 1.40 10.85 19.83", "Nb 3.01 8.58 20.25", "Nb 1.29 6.22 20.69", "Nb 2.90 3.88 21.27", "Nb 1.32 1.60 21.69", "Nb 3.10 11.26 22.21", "Nb 1.46 9.04 22.58", "Nb 2.99 6.67 22.84", "Nb 1.09 4.32 23.64", "Nb 2.82 2.04 23.90", "Nb 1.56 11.61 24.72", "Nb 3.24 9.38 24.91", "Nb 1.53 7.00 24.98"]}, "run_times": ["search for the boundary's low forms, on the learned potential NEP89 (in LAMMPS) and the learned potential PET-MAD, 2 runs: 344 to 404 s each on 16 vCPUs (AMD EPYC).", "r²SCAN relaxation of the bulk, in our DFT code (1 atoms): 16 s on 16 vCPUs (AMD EPYC).", "r²SCAN relaxation of one form of the boundary, with single points of it and of the perfect crystal, in our DFT code, 4 runs (54 to 56 atoms): 311 to 525 s each on 16 vCPUs (AMD EPYC 9755, Intel Xeon, Intel Xeon 6975P-C).", "r²SCAN single points of the bicrystal and the perfect crystal, in our DFT code, 2 runs (56 atoms): 371 to 663 s each on 16 vCPUs (AMD EPYC, Intel Xeon).", "search for the weakest cut, on the learned potential PET-MAD (56 atoms): 55 s on 16 vCPUs (AMD EPYC).", "r²SCAN relaxation and single point of the cleaved cell, in our DFT code, 2 runs (31 to 56 atoms): 290 to 820 s each on 16 vCPUs (AMD EPYC, Intel Xeon).", "PBEsol relaxation of the bulk, in our DFT code (1 atoms): 12 s on 16 vCPUs (AMD EPYC).", "PBEsol single points of the bicrystal and the perfect crystal, in our DFT code (56 atoms): 223 s on 16 vCPUs (AMD EPYC).", "PBEsol single point of the cleaved cell, in our DFT code (56 atoms): 441 s on 16 vCPUs (Intel Xeon).", "RPBE relaxation of the bulk, in our DFT code (1 atoms): 12 s on 16 vCPUs (AMD EPYC).", "RPBE single points of the bicrystal and the perfect crystal, in our DFT code (56 atoms): 613 s on 16 vCPUs (Intel Xeon).", "RPBE single point of the cleaved cell, in our DFT code (56 atoms): 420 s on 16 vCPUs (Intel Xeon).", "search for the perfect crystal's weakest flat cut, on the learned potential PET-MAD (31 atoms): 27 s on 8 vCPUs (AMD EPYC)."]}